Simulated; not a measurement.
{"formula": "CuUSn2S5", "space_group": "Cmc2_1", "property": "altermagnetism and spin splitting", "method": {"name": "r²SCAN+rVV10", "program": "dft", "known_error": "Its classing of a given order agreed with a second analysis for all 137 antiferromagnets in our tests, so it is as sure as the calculated order and structure."}, "notes": ["The values leave out spin–orbit coupling.", "The remaining notes are on the crystal's structure and ground state.", "A partly filled 5f shell has several states in r²SCAN, and a calculation can end in one that is up to 0.1 eV per atom above the lowest, with another gap and another ranking of the magnetic orders.", "The moments on uranium are the spins alone, without the orbital moment, which opposes the spin and is usually as large or larger. The real moments on uranium, and their order, may be quite different, or they may vanish.", "r²SCAN puts the filled 5f levels of uranium too high and the empty ones too low, so the real gap may be much wider than r²SCAN's.", "r²SCAN+rVV10 can choose the wrong magnetic order, or give one to a crystal that really has none."], "caution": "The crystal's structure or ground state is in some doubt; see the notes after the results.", "structure": {"cell": {"a": 3.956, "b": 17.716, "c": 12.004}, "sites": [["Cu", "4a", 0, 0.071, 0], ["U", "4a", 0, 0.295, 0.4261], ["Sn", "4a", 0, 0.3784, 0.797], ["Sn", "4a", 0, 0.4138, 0.169], ["S", "4a", 0, 0.0088, 0.1667], ["S", "4a", 0, 0.1456, 0.4429], ["S", "4a", 0, 0.1934, 0.0671], ["S", "4a", 0, 0.2241, 0.781], ["S", "4a", 0, 0.4417, 0.4005]], "relaxed_in": "r²SCAN+rVV10", "starting_structure": "a calculated one from the Alexandria database"}, "values": {"is_altermagnet": false, "largest_spin_moment_within_a_sphere_μB": 1.26, "best_other_order_less_best_altermagnet_meV_per_magnetic_atom": -6.2}, "ground_state": {"method": "r²SCAN+rVV10", "program": "dft", "energy_above_hull_meV_per_atom": 64, "magnetic_order": "antiferromagnetic"}, "notes_on_the_results": {"notes": ["In the calculated order, spins are opposed in all of the U–U pairs at 3.96 Å. The real crystal's pattern can be another.", "It isn't an altermagnet, since a translation takes one spin's atoms to the other's, which makes the two spins' bands the same at every k-point. Of the orders that were searched, the best altermagnet lies 6.2 meV per U higher. That compares the best order of each sort on the structure and k-points of the search's rougher runs, and so leaves out what each gains by relaxing.", "The remaining notes are on the crystal's structure and ground state.", "The crystal's relaxation moved far from the starting structure."]}}